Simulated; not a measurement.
{"material": "amorphous SiO₂/largely crystalline HfO₂ with an oxide layer of 50% Mg and 50% Sc, at 10.9×10¹⁴ cations/cm²", "family": "thinner and thicker dipole layers between amorphous silica and largely crystalline hafnia", "design": {"dopant": "Sc", "codopant": "Mg", "share": 50, "cations": 12}, "added_cations_1e14_per_cm2": {"Mg": 5.44, "Sc": 5.44}, "method": "Learned potentials made this structure. NEP89 quenched the two films, and PET-MAD relaxed them, and then, with every mass set to 25 u, melted the middle of the stack at 5000 K, held it at 3200 K for 4.5 ps, cooled it to 1400 K in 9 ps and then to 100 K, and relaxed it. r²SCAN at 500 eV (PAW, Γ point, dipole correction) then relaxed it for up to 12 steps, towards 0.12 eV/Å. Atoms tagged 0 stayed where the potentials put them, and those tagged 2 moved as one body. The undoped stacks' and crystalline oxides' values were calculated beforehand in the DFT code, with the same PAW files. A threshold shift is the vacuum step of a blank, which is the same stack with a layer of HfO₂, less this stack's. The blank's layer has as many cations as this one. What HSE06 adds to the blank is taken from a blank with eight. No cell was tested for whether bonds still join the silica to the hafnia.", "check_against_measurements": "At this dose the method failed its check. With La, Al and Y, mean shifts from the blank were 0.37 V off, where predicting no shift gives 0.29, though the three came out in the measured order. From the stack with no layer, which wasn't the check's zero, they were 0.20 V off. The measured values were interpolated or scaled from other doses, and the other elements and quantities are unchecked at this one. Measured with Mg alone, in other stacks: −0.2 V (Ritzenthaler et al., ICICDT 2015) and −0.5 V (Sato et al., VLSI Symposium 2008), both at unknown doses. Measured with Sc alone, in other stacks: −0.05 V for a whole film of its oxide, with fixed charge taken out (Adachi et al., ECS Transactions 11(4), 157, 2007).", "limits": "There is no silicon channel, gate metal or fixed charge, and the layer was put at the interface by hand. The potentials have no explicit long-range electrostatics. PET-MAD's energies favour large dipoles more than r²SCAN's do, so it probably exaggerates differences between layers. The slab's free faces can set its gap. The melt's height is fixed by an assumed volume for each oxide, which the added thickness mostly repeats.", "note": "This is one small glass. Its step scatters from glass to glass by 0.6 to 1.2 V, depending on the layer, so only the mean of many is a prediction. A state's shares are as the DFT code divides it among the atoms, and another division would give other shares.", "zero_of_the_shifts": "The blank only adds HfO₂ to HfO₂, which should shift nothing, yet its vacuum step lies 0.41 ± 0.05 V from that of the stack with no layer, for an unknown cause. So the zero of these shifts is unsure by about that much, and those from the blank were mostly more negative than the measured ones.", "threshold_shift_of_all_cells_V": {"mean": -0.558, "standard_error": 0.078, "cells": 127, "mean_from_the_stack_with_no_layer": -0.146}, "r2SCAN": {"vacuum_step_hafnia_less_silica_eV": -1.189, "slab_gap_eV": 4.092, "highest_filled_state_shares": {"Si": 0.0, "O": 0.94, "Hf": 0.03, "Mg": 0.02, "Sc": 0.0}, "lowest_empty_state_shares": {"Si": 0.0, "O": 0.45, "Hf": 0.47, "Mg": 0.01, "Sc": 0.07}, "threshold_shift_V": -0.314, "largest_force_left_eV_per_angstrom": 0.137, "dopants": {"Mg": {"effective_coordination_number": 4.59, "oxygen_bond_angstrom": 2.054, "share_of_its_oxygens_on_Si": 0.29, "share_of_its_oxygens_on_Hf": 0.71}, "Sc": {"effective_coordination_number": 4.69, "oxygen_bond_angstrom": 2.069, "share_of_its_oxygens_on_Si": 0.29, "share_of_its_oxygens_on_Hf": 0.62}}, "Si_O_Si_bridges": 43, "oxygens_on_one_Si": 10, "O_O_bonds": 0}, "structure_from_the_learned_potentials": {"cell_angstrom": [10.5, 10.5, 29.0], "elements": "Si O O Si O O Si O O O O O O O O O O O Si Si O Si O O O O Si Si O O Si O O Si Si O Si O Si Si O O O O Si Si O O O O O O O Si Si O O O Si Si Si O O Si O O O Si O O O Si O O O O Hf O O O O Hf O O O O Hf O O O O O O Hf O Hf O O Hf O O O O Hf Hf Hf Hf Hf O Hf Hf Hf Hf O Hf Hf Hf O Hf O O O O Hf O Hf O O O O O O O O O O Hf O O Hf O Hf O O O O O O Mg O Sc Mg O Mg O O O Sc Sc Mg Mg Sc O O O O O Sc O Mg Sc", "tags": "001001101000110110010000100110111011001001111000011011011100100101110101111211211112112222121222212212221121211121221122111221112212122211222112111111111111111111111111111", "positions_angstrom": [[9.808, 4.388, 5.954], [6.827, 3.411, 7.748], [9.253, 6.819, 12.159], [0.954, 9.727, 6.401], [6.502, 7.398, 5.405], [5.024, 7.005, 9.76], [3.031, 4.534, 9.185], [2.878, 5.903, 8.31], [8.63, 7.592, 9.737], [0.759, 0.532, 5.416], [5.803, 4.938, 5.957], [9.678, 7.114, 7.409], [5.763, 6.245, 12.177], [4.754, 10.035, 10.793], [9.866, 4.404, 7.569], [2.882, 8.211, 9.262], [7.325, 9.864, 11.194], [4.779, 7.23, 7.242], [6.358, 0.833, 6.389], [8.786, 0.11, 11.125], [8.28, 4.0, 5.56], [10.03, 7.358, 5.846], [0.396, 3.266, 5.461], [7.738, 0.859, 7.288], [6.256, 4.798, 9.978], [0.888, 8.255, 5.72], [6.811, 3.658, 6.151], [9.837, 6.964, 10.642], [2.154, 9.93, 11.064], [4.859, 0.7, 7.105], [10.463, 4.265, 9.082], [3.05, 7.61, 11.974], [4.904, 3.517, 12.703], [3.263, 0.778, 7.54], [5.832, 3.528, 9.053], [3.687, 4.971, 10.652], [3.914, 7.117, 8.585], [10.159, 9.804, 7.423], [5.927, 10.097, 11.911], [6.037, 6.415, 6.6], [4.265, 3.652, 8.567], [10.48, 3.326, 12.533], [5.773, 2.37, 10.221], [1.559, 3.847, 9.172], [5.002, 2.305, 11.676], [0.844, 1.93, 6.266], [7.196, 6.24, 7.759], [6.655, 10.052, 5.408], [10.175, 5.834, 5.279], [3.505, 1.71, 11.502], [10.355, 5.675, 9.861], [2.39, 1.992, 6.829], [0.692, 7.838, 10.911], [3.366, 0.374, 10.603], [7.415, 8.677, 5.802], [9.78, 9.841, 12.065], [9.536, 3.311, 10.028], [3.174, 0.904, 9.115], [9.21, 0.554, 7.935], [8.287, 7.394, 8.177], [10.408, 3.142, 14.167], [6.299, 2.237, 5.544], [8.869, 8.301, 5.158], [2.258, 8.325, 10.776], [10.222, 1.77, 7.466], [8.001, 4.007, 12.334], [5.903, 1.172, 12.497], [5.171, 5.737, 10.749], [7.6, 8.695, 7.445], [9.107, 0.357, 9.537], [2.43, 9.941, 7.069], [9.16, 3.12, 11.604], [6.179, 8.495, 16.658], [10.204, 7.065, 17.051], [8.181, 8.155, 18.442], [6.293, 9.075, 23.831], [2.207, 1.626, 16.142], [0.754, 7.899, 14.759], [2.795, 9.078, 23.833], [7.846, 0.327, 18.015], [8.628, 2.832, 17.056], [7.88, 6.62, 19.637], [6.246, 5.389, 20.197], [4.54, 6.672, 21.828], [0.764, 4.784, 17.952], [4.388, 5.726, 14.745], [4.538, 2.674, 23.404], [9.791, 6.636, 23.789], [1.042, 9.397, 22.019], [2.792, 3.823, 23.842], [0.207, 0.624, 16.314], [6.289, 1.382, 23.775], [4.054, 1.412, 15.102], [2.792, 0.012, 22.299], [1.034, 1.427, 21.82], [6.294, 0.013, 22.302], [4.538, 1.422, 21.819], [6.975, 0.646, 15.124], [9.793, 0.016, 22.305], [9.793, 9.08, 23.837], [2.419, 10.089, 16.601], [4.543, 9.395, 22.013], [8.042, 1.426, 21.823], [4.543, 7.928, 23.409], [8.288, 1.44, 19.718], [6.464, 9.385, 18.496], [1.039, 2.674, 23.409], [0.89, 6.609, 18.888], [6.286, 3.823, 23.832], [2.933, 9.712, 18.476], [4.823, 1.563, 19.723], [4.611, 3.673, 14.695], [8.044, 7.929, 23.41], [9.793, 5.942, 19.934], [6.29, 5.263, 22.308], [2.79, 5.264, 22.315], [0.465, 9.066, 16.418], [2.389, 6.346, 16.963], [1.042, 7.931, 23.414], [9.79, 1.384, 23.78], [4.748, 5.507, 17.949], [6.175, 7.888, 19.869], [2.838, 0.373, 20.097], [9.792, 5.266, 22.316], [8.045, 6.675, 21.827], [2.78, 4.234, 18.054], [1.174, 8.626, 18.455], [1.909, 2.233, 18.064], [8.042, 4.149, 22.022], [8.046, 9.397, 22.017], [2.634, 5.812, 19.78], [2.792, 6.636, 23.785], [9.809, 0.215, 20.226], [2.788, 1.381, 23.77], [1.041, 4.15, 22.027], [6.295, 6.633, 23.78], [8.662, 0.993, 16.223], [7.809, 6.218, 14.933], [4.537, 4.146, 22.017], [8.04, 2.677, 23.409], [9.789, 3.826, 23.842], [4.604, 6.596, 19.697], [6.356, 0.14, 20.224], [1.038, 6.677, 21.831], [6.549, 2.558, 19.389], [9.023, 9.269, 15.927], [4.761, 0.227, 18.138], [7.815, 5.35, 17.974], [6.156, 4.236, 18.586], [5.593, 9.189, 13.201], [8.078, 7.598, 16.448], [8.107, 4.362, 15.853], [6.491, 3.547, 15.024], [10.433, 8.348, 12.991], [4.051, 3.325, 19.286], [9.123, 2.193, 14.49], [8.529, 1.624, 11.756], [5.21, 10.181, 15.142], [0.785, 6.045, 15.762], [7.31, 2.097, 13.713], [0.819, 1.589, 19.826], [4.258, 6.983, 16.439], [4.037, 8.09, 18.451], [9.708, 2.788, 19.711], [1.312, 2.553, 14.646], [3.262, 3.579, 16.258], [10.121, 4.573, 14.939], [4.387, 7.428, 13.402], [4.024, 8.408, 15.076], [9.466, 4.08, 18.357], [7.656, 5.842, 13.008]]}, "structure_after_r2SCAN": {"cell_angstrom": [10.5, 10.5, 29.0], "elements": "Si O O Si O O Si O O O O O O O O O O O Si Si O Si O O O O Si Si O O Si O O Si Si O Si O Si Si O O O O Si Si O O O O O O O Si Si O O O Si Si Si O O Si O O O Si O O O Si O O O O Hf O O O O Hf O O O O Hf O O O O O O Hf O Hf O O Hf O O O O Hf Hf Hf Hf Hf O Hf Hf Hf Hf O Hf Hf Hf O Hf O O O O Hf O Hf O O O O O O O O O O Hf O O Hf O Hf O O O O O O Mg O Sc Mg O Mg O O O Sc Sc Mg Mg Sc O O O O O Sc O Mg Sc", "tags": "001001101000110110010000100110111011001001111000011011011100100101110101111211211112112222121222212212221121211121221122111221112212122211222112111111111111111111111111111", "positions_angstrom": [[9.808, 4.388, 5.954], [6.827, 3.411, 7.748], [9.351, 6.793, 12.139], [0.954, 9.727, 6.401], [6.502, 7.398, 5.405], [5.032, 6.963, 9.737], [3.024, 4.529, 9.178], [2.878, 5.903, 8.31], [8.624, 7.547, 9.737], [0.759, 0.532, 5.416], [5.803, 4.938, 5.957], [9.678, 7.114, 7.409], [5.785, 6.244, 12.115], [4.773, 10.035, 10.66], [9.866, 4.404, 7.569], [2.947, 8.273, 9.198], [7.354, 9.743, 11.107], [4.779, 7.23, 7.242], [6.358, 0.833, 6.389], [8.832, -0.047, 11.088], [8.28, 4.0, 5.56], [10.03, 7.358, 5.846], [0.396, 3.266, 5.461], [7.738, 0.859, 7.288], [6.251, 4.751, 9.987], [0.888, 8.255, 5.72], [6.811, 3.658, 6.151], [9.88, 6.949, 10.606], [2.163, 9.937, 11.034], [4.859, 0.7, 7.105], [10.455, 4.21, 9.064], [3.051, 7.59, 11.854], [5.13, 3.48, 12.552], [3.263, 0.778, 7.54], [5.832, 3.51, 9.028], [3.673, 4.948, 10.651], [3.914, 7.117, 8.585], [10.159, 9.804, 7.423], [5.944, 10.022, 11.778], [6.037, 6.415, 6.6], [4.265, 3.652, 8.567], [10.574, 3.25, 12.278], [5.826, 2.283, 10.105], [1.559, 3.837, 9.152], [5.1, 2.229, 11.568], [0.844, 1.93, 6.266], [7.196, 6.24, 7.759], [6.655, 10.052, 5.408], [10.175, 5.834, 5.279], [3.576, 1.692, 11.484], [10.253, 5.547, 9.932], [2.39, 1.992, 6.829], [0.729, 7.812, 10.593], [3.373, 0.371, 10.568], [7.415, 8.677, 5.802], [9.799, 9.654, 12.031], [9.531, 3.138, 9.872], [3.145, 0.95, 9.104], [9.21, 0.554, 7.935], [8.287, 7.394, 8.177], [10.651, 2.958, 13.882], [6.299, 2.237, 5.544], [8.869, 8.301, 5.158], [2.25, 8.34, 10.687], [10.222, 1.77, 7.466], [8.047, 3.851, 12.161], [5.983, 1.088, 12.371], [5.158, 5.703, 10.725], [7.6, 8.695, 7.445], [9.138, 0.276, 9.519], [2.43, 9.941, 7.069], [9.209, 2.974, 11.447], [6.715, 7.804, 16.347], [10.743, 6.753, 16.746], [8.754, 7.782, 18.04], [6.819, 8.702, 23.286], [2.36, 1.404, 15.75], [1.341, 7.577, 14.524], [3.321, 8.705, 23.288], [8.328, -0.167, 17.524], [8.992, 2.324, 16.949], [8.414, 6.198, 19.158], [6.773, 4.948, 19.647], [5.066, 6.3, 21.284], [1.243, 4.525, 17.581], [4.571, 5.61, 14.477], [5.064, 2.302, 22.86], [10.317, 6.264, 23.245], [1.568, 9.024, 21.475], [3.318, 3.45, 23.297], [0.467, 0.257, 15.919], [6.815, 1.009, 23.231], [4.288, 1.381, 14.904], [3.318, -0.361, 21.754], [1.56, 1.054, 21.275], [6.82, -0.36, 21.758], [5.064, 1.049, 21.274], [7.234, 0.38, 14.808], [10.319, -0.356, 21.761], [10.319, 8.707, 23.292], [2.728, 9.912, 16.207], [5.069, 9.022, 21.469], [8.568, 1.053, 21.278], [5.069, 7.556, 22.864], [8.839, 1.145, 19.128], [6.975, 8.887, 18.069], [1.565, 2.302, 22.865], [1.451, 6.3, 18.588], [6.812, 3.451, 23.287], [3.468, 9.348, 17.947], [5.37, 1.128, 19.167], [4.815, 3.557, 14.515], [8.57, 7.556, 22.865], [10.297, 5.498, 19.504], [6.816, 4.89, 21.764], [3.316, 4.891, 21.77], [0.892, 8.703, 16.107], [2.902, 6.124, 16.865], [1.568, 7.558, 22.87], [10.316, 1.011, 23.235], [5.23, 5.111, 17.47], [6.753, 7.436, 19.464], [3.421, 0.016, 19.526], [10.318, 4.894, 21.771], [8.571, 6.302, 21.282], [3.23, 3.951, 17.639], [1.733, 8.305, 18.117], [2.235, 2.013, 17.655], [8.568, 3.776, 21.478], [8.572, 9.025, 21.472], [3.213, 5.314, 19.436], [3.318, 6.263, 23.241], [10.318, -0.135, 19.659], [3.314, 1.009, 23.226], [1.567, 3.777, 21.483], [6.821, 6.26, 23.235], [8.976, 0.644, 15.827], [8.139, 5.767, 14.62], [5.063, 3.773, 21.472], [8.566, 2.304, 22.864], [10.315, 3.453, 23.297], [5.162, 6.179, 19.233], [6.813, -0.299, 19.676], [1.564, 6.305, 21.287], [7.064, 2.182, 19.055], [9.495, 8.724, 15.214], [5.318, -0.18, 17.445], [8.364, 4.982, 17.446], [6.627, 3.757, 18.018], [5.558, 9.132, 13.049], [8.606, 7.07, 16.081], [8.502, 3.944, 15.542], [6.65, 3.296, 15.026], [10.228, 8.274, 13.288], [4.68, 2.796, 18.394], [9.244, 2.22, 14.328], [8.62, 1.474, 11.724], [5.375, 10.14, 15.058], [1.441, 5.669, 15.531], [7.437, 1.955, 13.527], [1.295, 1.265, 19.336], [4.85, 6.722, 16.163], [4.649, 7.786, 18.132], [10.238, 2.491, 19.358], [1.44, 2.067, 14.139], [3.119, 3.581, 15.685], [10.613, 4.306, 14.799], [4.385, 7.413, 13.278], [4.378, 8.299, 15.086], [10.01, 3.765, 17.99], [7.728, 5.7, 12.757]]}, "run_times": ["melt and quench of 2 cells with the learned potential PET-MAD, 64 runs (171 atoms): 2,186 to 6,576 s each on 4 vCPUs (AMD EPYC, Intel Xeon).", "r²SCAN relaxation, 127 runs (171 atoms): 106 to 808 s each on 16 vCPUs (AMD EPYC, Intel Xeon).", "HSE06 single point, 4 runs (171 atoms): 643 to 748 s each on 16 vCPUs (AMD EPYC)."]}